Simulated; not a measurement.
{"formula": "Na3UGe2Te6", "space_group": "C2/m", "property": "altermagnetism and spin splitting", "method": {"name": "r²SCAN+rVV10", "program": "dft", "known_error": "Its classing of a given order agreed with a second analysis for all 137 antiferromagnets in our tests, so it is as sure as the calculated order and structure."}, "notes": ["These values belong to the calculated collinear order, which may well not be the real one, and another order would have others.", "The values leave out spin–orbit coupling.", "The remaining notes are on the crystal's structure and ground state.", "A partly filled 5f shell has several states in r²SCAN, and a calculation can end in one that is up to 0.1 eV per atom above the lowest, with another gap and another ranking of the magnetic orders.", "The moments on uranium are the spins alone, without the orbital moment, which opposes the spin and is usually as large or larger. The real moments on uranium, and their order, may be quite different, or they may vanish.", "With moments on an open 5f shell, the gap in r²SCAN+rVV10 was typically one to two thirds of HSE06's in our tests, both without spin–orbit coupling, which may narrow them.", "r²SCAN+rVV10 can choose the wrong magnetic order, or give one to a crystal that really has none."], "caution": "The crystal's structure or ground state is in some doubt; see the notes after the results.", "structure": {"cell": {"a": 7.547, "b": 13.076, "c": 7.686, "beta": 109.07}, "sites": [["Na", "2a", 0, 0, 0], ["Na", "4g", 0, 0.3318, 0], ["U", "2d", 0, 0.5, 0.5], ["Ge", "4h", 0, 0.1663, 0.5], ["Te", "4i", 0.2421, 0, 0.7241], ["Te", "8j", 0.241, 0.3337, 0.7243]], "relaxed_in": "r²SCAN+rVV10", "starting_structure": "a calculated one from the Alexandria database"}, "values": {"is_altermagnet": false, "largest_spin_moment_within_a_sphere_μB": 1.71}, "ground_state": {"method": "r²SCAN+rVV10", "program": "dft", "energy_above_hull_meV_per_atom": 47, "magnetic_order": "antiferromagnetic"}, "notes_on_the_results": {"notes": ["In the calculated order, spins are opposed in 2/3 of the U–U pairs at 7.55 Å and in all at 7.69 Å. The real crystal's pattern can be another.", "It isn't an altermagnet, since a translation takes one spin's atoms to the other's, which makes the two spins' bands the same at every k-point. None of the orders that were searched is one.", "The remaining notes are on the crystal's structure and ground state.", "The ground state's band edges weren't searched for again with spin–orbit coupling, so its gap with that may be too wide."]}}